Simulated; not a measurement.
{"subject": "α-Ga₂O₃ with In on 3.12% of the Ga sites (1.3×10²¹ cm⁻³)", "series": ["Dopants on 3.12% of the Ga sites of α-Ga₂O₃ (1.3×10²¹ cm⁻³)", "In on Ga in α-Ga₂O₃"], "host": {"name": "α-Ga₂O₃", "space_group": "R-3c", "conventional_vectors_ang": {"a": [4.986, 0.0, 0.0], "b": [-2.493, 4.318, 0.0], "c": [0.0, 0.0, 13.444]}, "about": "Its lattice was relaxed beforehand in our DFT code, with r²SCAN.", "conduction_edge_at": "Γ", "valence_edge_at": "0.45 of the way from Γ to X"}, "cell": {"about": "One neutral dopant in a periodic cell with the undoped lattice, so the dopants form an ordered array, all of them substitutional, with no pairs, clusters or compensating defects. It doesn't show whether so much can be dissolved, or how much of it would be active in a real sample. In particular, one neutral dopant can't form a negative DX centre by taking another's electron.", "formula": "Ga31O48In", "nearest_dopants_apart_ang": 10.0, "vectors_ang": [[4.986, 8.635, 0.0], [4.986, -8.635, 0.0], [-4.986, -2.878, -8.962]]}, "structure": {"method": "r²SCAN in VASP 6.6.1 (our patched build), on a k-mesh of 3×3×3, through Γ, with our own optimiser. PBEsol first relaxed 6 starts with no symmetry in a cell of 80 atoms: the dopant on its site, with its neighbours moved out or in, with a bond broken in either of two ways, and shaken. r²SCAN then relaxed the lowest few there, each with the symmetry that it nearly had, and the best once more with no symmetry and a bond stretched. A form with less symmetry is taken only if it's lower by about 0.03 eV. In r²SCAN, a dopant whose valence differs from the replaced atom's began with a moment, and unless one is given lost it, or was lower without it. A hybrid's own relaxation, which wasn't run, might trap a carrier that this leaves free.", "site": "Ga site, beside 6 O", "point_group": "3", "keeps_the_site's_symmetry": true, "dopant's_move_ang": 0.08, "bonds_ang": ["O 2.049", "O 2.049", "O 2.049", "O 2.200", "O 2.200", "O 2.200"], "the_replaced_atom's_bonds_ang": ["O 1.927", "O 1.927", "O 1.927", "O 2.071", "O 2.071", "O 2.071"], "atoms_near_the_dopant_ang": ["In 0.000 0.000 0.000", "O -1.890 0.135 -0.780", "O 1.062 1.569 -0.780", "O 0.828 -1.705 -0.780", "O -0.752 -1.370 1.549", "O -0.811 1.336 1.549", "O 1.563 0.034 1.549", "Ga 0.000 0.000 2.922", "Ga 2.527 1.470 0.683", "Ga -2.537 1.454 0.683", "Ga 0.010 -2.924 0.683", "O -1.507 -2.871 -0.738", "O -1.733 2.741 -0.738", "O 3.240 0.130 -0.738", "Ga -2.524 -1.467 -1.592", "Ga -0.009 2.920 -1.592", "Ga 2.533 -1.453 -1.592", "O 1.730 -0.129 -2.964", "O -0.753 1.562 -2.964", "O -0.976 -1.433 -2.964", "Ga 2.495 1.461 -2.169", "Ga -2.513 1.431 -2.169", "Ga 0.018 -2.892 -2.169", "Ga -2.496 -1.448 2.328", "Ga -0.006 2.886 2.328", "Ga 2.502 -1.438 2.328", "O -3.480 -0.006 1.507", "O 1.735 3.017 1.507", "O 1.745 -3.011 1.507", "Ga 0.000 0.000 -3.805", "O 0.988 -1.433 3.739", "O 0.747 1.572 3.739", "O -1.735 -0.139 3.739"]}, "lattice_strain": {"method": "r²SCAN in VASP 6.6.1 (our patched build): the doped cell's stress, less the undoped cell's and corrected for the plane waves' cutoff and the forces left on its atoms, over the host's stiffness. This is the strain that would free the cell, to first order, averaged over the dopant's orientations. It includes the free carriers' own effect. The bands below are at the undoped lattice, and the gap's further change is the undoped host's under this strain, in r²SCAN.", "known_error": "Against measured lattices, for 17 dopants in Si, Ge, diamond, GaAs, GaSb and two oxides, the median error in the strain over the dopants' density was 0.25 Å³, or 9%, with every sign right, which passed our check. In those oxides, Nb's in SrTiO₃ was 1% too large, and Sn's in In₂O₃ 37% too small. It has no layered host.", "mean_linear_strain_percent": 0.313, "by_axis_percent": {"across c": 0.345, "along c": 0.249}, "linear_strain_over_the_dopants'_density_ang3": 2.42, "gap's_further_change_eV": -0.106}, "bands": {"method": "Each method is a self-consistent run in VASP 6.6.1 (our patched build) on the structure above, with a Gaussian smearing of 0.08 eV and no spin–orbit coupling. Our own script unfolds its orbitals by projecting them on the host's Bloch states. A doped cell's band edge is where most of the weight of the host's edge state has gone, so the dopant's own states may lie in the gap beyond it. Where the dopant splits degenerate states, an edge or valley is the mean of those that fold onto one k-point of the cell. Changes are from the same cell with no dopant, and an edge's own shift is against the mean potential at the cores of the host's atoms beyond the dopant's neighbours. A share on an atom is that of the weight within all the atoms' spheres. Carriers count as free where over half of their orbital (or 35%, if that gives a whole number of them) lies on the host's few states nearest the edge, or nearly all on its nearest dozen, and the edge itself holds some. Two filled orbitals that share one such state evenly count as one. The plane waves reach 430 eV, with the PAW files Ga_d_GW, In_d_GW and O_GW. The array folds host states near the conduction edge onto each other, and the dopant's self-consistent potential mixes them. The scattering potential is the root-mean-square matrix element between those that first become nearly level, about 1.31 eV from the edge and 0.70 Å⁻¹ apart, times the cell's volume. Where a second band is nearly level at the same wavevector, the mean includes the element with it too, which may be zero by symmetry. In the Born approximation the rate of scattering between them goes as its square. It isn't a mobility, and says nothing of scattering between other states. It's left out where the dopant mixes them strongly with further levels.", "known_error": "For 11 isovalent dopants in tetrahedral hosts and In₂O₃, HSE06's change of gap, with the lattice free, always had the measured sign, and a median error of 0.02 eV, or 18% (15 to 34% in the meta-GGAs). It missed our check on the differences between one host's dopants. In our tests on F in ZnO and Al in Si, a cutoff of 620 eV with finer grids moved the meta-GGAs' change of gap, Fermi level and mass by at most 1%. For Al in 54 atoms of Si, a finer k-mesh moved HSE06's by 3%, 1% and under 1%. The array's shape matters. For 147 dopants in two shapes of cell, scaled to one concentration, r²SCAN's change of gap differed by a median of 0.012 eV (28% of it), and for one in ten by over 0.04 eV, or more than its own size. ", "HSE06, a screened hybrid": {"k_mesh": "2×2×2, shifted off Γ", "spin": "It was run without spin.", "outcome": "It gives no free carriers.", "undoped_gap_eV": 4.616, "gap_change_eV": 0.009, "conduction_edge": {"shift_eV": 0.004, "weight_kept_percent": 100, "on_the_dopant_percent": 2.5}, "valence_edge": {"shift_eV": -0.005, "weight_kept_percent": 98, "on_the_dopant_percent": 1.8, "split_between": [{"shift_eV": -0.072, "weight_percent": 16}, {"shift_eV": 0.018, "weight_percent": 78}]}, "gap_between_the_cell's_filled_and_empty_bands_at_the_k_points_run_eV": 4.601, "conduction_band_at_the_level_that_one_electron_for_each_dopant_would_reach": {"slope_over_the_undoped_band's": 1.0, "with_only_the_seven_nearest_put_down_to_the_array": 1.0, "with_the_array's_own_slowing": 0.99, "weight_kept_percent": 99, "on_the_dopant_percent": 2.7, "mostly_in_its_shell": "s", "on_the_replaced_atom_when_undoped_percent": 1.6}, "scattering_potential_for_electrons_eV_ang3": 13.0}, "r²SCAN, a meta-GGA": {"k_mesh": "3×3×3, through Γ", "spin": "It was run without spin.", "outcome": "It gives no free carriers.", "undoped_gap_eV": 3.513, "gap_change_eV": 0.009, "conduction_edge": {"shift_eV": 0.007, "weight_kept_percent": 100, "on_the_dopant_percent": 2.9}, "valence_edge": {"shift_eV": -0.002, "weight_kept_percent": 98, "on_the_dopant_percent": 1.9, "split_between": [{"shift_eV": -0.067, "weight_percent": 16}, {"shift_eV": 0.021, "weight_percent": 77}]}, "gap_between_the_cell's_filled_and_empty_bands_at_the_k_points_run_eV": 3.498, "conduction_band_at_the_level_that_one_electron_for_each_dopant_would_reach": {"slope_over_the_undoped_band's": 1.0, "with_only_the_seven_nearest_put_down_to_the_array": 1.0, "with_the_array's_own_slowing": 1.0, "weight_kept_percent": 99, "on_the_dopant_percent": 2.9, "mostly_in_its_shell": "s", "on_the_replaced_atom_when_undoped_percent": 1.6}, "scattering_potential_for_electrons_eV_ang3": 11.0}, "TASK, a meta-GGA made for band gaps": {"k_mesh": "3×3×3, through Γ", "spin": "It was run without spin.", "outcome": "It gives no free carriers.", "undoped_gap_eV": 4.579, "gap_change_eV": 0.004, "conduction_edge": {"shift_eV": 0.003, "weight_kept_percent": 100, "on_the_dopant_percent": 2.3}, "valence_edge": {"shift_eV": -0.002, "weight_kept_percent": 98, "on_the_dopant_percent": 2.2, "split_between": [{"shift_eV": -0.06, "weight_percent": 20}, {"shift_eV": 0.028, "weight_percent": 72}]}, "gap_between_the_cell's_filled_and_empty_bands_at_the_k_points_run_eV": 4.553, "conduction_band_at_the_level_that_one_electron_for_each_dopant_would_reach": {"slope_over_the_undoped_band's": 1.0, "with_only_the_seven_nearest_put_down_to_the_array": 1.0, "with_the_array's_own_slowing": 1.0, "weight_kept_percent": 99, "on_the_dopant_percent": 2.5, "mostly_in_its_shell": "s", "on_the_replaced_atom_when_undoped_percent": 1.7}, "scattering_potential_for_electrons_eV_ang3": 15.0}, "LAK, a meta-GGA made for gaps and bonding": {"k_mesh": "3×3×3, through Γ", "spin": "It was run without spin.", "outcome": "It gives no free carriers.", "undoped_gap_eV": 3.834, "gap_change_eV": 0.012, "conduction_edge": {"shift_eV": 0.009, "weight_kept_percent": 100, "on_the_dopant_percent": 2.8}, "valence_edge": {"shift_eV": -0.003, "weight_kept_percent": 98, "on_the_dopant_percent": 1.9, "split_between": [{"shift_eV": -0.067, "weight_percent": 16}, {"shift_eV": 0.02, "weight_percent": 77}]}, "gap_between_the_cell's_filled_and_empty_bands_at_the_k_points_run_eV": 3.824, "conduction_band_at_the_level_that_one_electron_for_each_dopant_would_reach": {"slope_over_the_undoped_band's": 1.0, "with_only_the_seven_nearest_put_down_to_the_array": 1.0, "with_the_array's_own_slowing": 1.0, "weight_kept_percent": 99, "on_the_dopant_percent": 2.9, "mostly_in_its_shell": "s", "on_the_replaced_atom_when_undoped_percent": 1.7}, "scattering_potential_for_electrons_eV_ang3": 10.0}, "agreement": "The methods agree on the number of free carriers. At the undoped lattice the gap changes by no more than 0.01 eV in HSE06, r²SCAN and TASK, and widens in LAK."}, "run_times": ["PBEsol relaxation of a doped cell in VASP, 6 runs (80 atoms): 243 to 481 s each on 8 vCPUs (AMD EPYC).", "r²SCAN relaxation of a doped cell in VASP, 2 runs (80 atoms): 1,481 to 2,842 s each on 32 vCPUs (AMD EPYC).", "r²SCAN bands of the doped cell in VASP (80 atoms): 570 s on 32 vCPUs (AMD EPYC).", "r²SCAN bands of the undoped cell in VASP (80 atoms): 609 s on 32 vCPUs (AMD EPYC).", "TASK bands of the doped cell in VASP (80 atoms): 604 s on 32 vCPUs (Intel Xeon).", "TASK bands of the undoped cell in VASP (80 atoms): 518 s on 32 vCPUs (AMD EPYC).", "LAK bands of the doped cell in VASP (80 atoms): 857 s on 32 vCPUs (AMD EPYC).", "LAK bands of the undoped cell in VASP (80 atoms): 775 s on 32 vCPUs (Intel Xeon).", "HSE06 bands of the doped cell in VASP (80 atoms): 8,713 s on 32 vCPUs (Intel Xeon).", "HSE06 bands of the undoped cell in VASP (80 atoms): 6,828 s on 32 vCPUs (AMD EPYC).", "r²SCAN stress of the doped cell in VASP (80 atoms): 1,554 s on 16 vCPUs (AMD EPYC).", "r²SCAN stress of the undoped cell in VASP (80 atoms): 972 s on 16 vCPUs (AMD EPYC)."]}